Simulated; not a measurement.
{"formula": "NbP2NCl12", "space_group": "C2/c", "property": "band gap", "method": {"name": "HSE06, without phonons or spin–orbit coupling, but for the values that name the coupling", "program": "dft", "known_error": ""}, "notes": ["Coordinates of k are in the reciprocal axes of the conventional cell."], "values": {"band_gap_eV": 3.58, "gap_type": "indirect", "valence_top_at": "zone-boundary point k = (1, 0, 0)", "conduction_bottom_at": "Γ", "least_direct_gap_eV": 3.62, "least_direct_gap_at": "Γ", "band_gap_with_spin_orbit_eV": 3.56}, "structure": {"cell": {"a": 13.358, "b": 8.495, "c": 14.874, "beta": 104.5}, "sites": [["Nb", "4a", 0, 0, 0], ["P", "8f", 0.1135, 0.4219, 0.2712], ["N", "4e", 0, 0.363, 0.25], ["Cl", "8f", 0.0408, 0.2715, 0.5067], ["Cl", "8f", 0.0734, 0.0184, 0.1615], ["Cl", "8f", 0.1322, 0.3647, 0.826], ["Cl", "8f", 0.1631, 0.0612, 0.9723], ["Cl", "8f", 0.1679, 0.428, 0.1598], ["Cl", "8f", 0.2047, 0.2791, 0.358]], "relaxed_in": "r²SCAN+rVV10", "starting_structure": "a measured one from the Crystallography Open Database"}, "ground_state": {"method": "r²SCAN+rVV10", "program": "dft", "energy_above_hull_meV_per_atom": 0, "band_gap_eV": 2.73, "magnetic_order": "none"}, "notes_on_the_results": {"notes": ["The gap with spin–orbit coupling is HSE06's, less the 0.02 eV that the coupling takes from the gap in r²SCAN on this structure."]}, "run_times": {"this_property": ["HSE06 single point with band energies (32 atoms, 15 k-points, bands at 7 k-points): 62 s on 32 vCPUs (Intel Xeon).", "r²SCAN single point (32 atoms, 15 k-points): 28 s on 4 vCPUs (Intel Xeon).", "r²SCAN single point (32 atoms, 64 k-points): 40 s on 16 vCPUs (Intel Xeon).", "r²SCAN single point with band energies, 2 runs (32 atoms, 15 k-points): 12 s (bands at 50 k-points) and 27 s (bands at 40 k-points) on 16 vCPUs.", "r²SCAN+SOC single point with band energies (32 atoms, 15 k-points, with a search for the band edges over many further k-points): 72 s on 16 vCPUs (Intel Xeon).", "Together these used 75 vCPU-minutes.", "Of these, the runs added for a study of the band edges with spin–orbit coupling (methods run: r²SCAN, r²SCAN+SOC) used 42 vCPU-minutes.", "A calculation may also rest on runs that weren't added for it."]}}